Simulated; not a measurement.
{"formula": "BN", "space_group": "P6_3/mmc", "property": "a dopant's or impurity's charge states, levels and formation energy", "of": {"defect": "Ge on B's site"}, "series": ["Guests on B's site in BN (P6_3/mmc)", "Ge on B's site in different crystals"], "results": {"r²SCAN+rVV10": {"method": {"name": "r²SCAN+rVV10 supercell at one k-point, searched from several starting structures in PBEsol, corrected for its size, and set against HSE06's band edges, with the energies of the states that are stable or nearly so from a larger supercell of 200 atoms", "program": "VASP 6.6.1 for the supercells and the alignment of the band edges, and our DFT code for the host's permittivities, gap in HSE06 and competing phases, with our own scripts for the search, the relaxations and the size correction", "known_error": "As it's run here, 16 levels of single donors were 0.12 eV from measured ones on average, or 39% of their mean depth. It gave no value for 4 more, which may be the harder ones. The tests of the method as it's run here weren't blind: the calculation, and our rules for which values count, were refined after results on those cases had been seen, though nothing was fitted to them. With earlier builds and no larger supercell, a blind test missed our pass mark on 20 donors, whose depths were 0.15 eV from measured ones on average (75% of the mean depth). Formation energies were checked only for 8 interstitial 3d metals in Si, and were 0.43 eV (16%) from measured ones on average, and mostly too low.", "formation_energies": "They are VASP's, all lowered by 0.17 eV, which is our DFT code's difference from it on single points at a charge of 0, each with its own elements. That is because VASP's PAW files here are lighter."}, "values": {"host_band_gap_in_HSE06_eV": 5.51, "stable_charges": [1, 0, -1], "transition_levels": [{"charges": "+1/0", "above_valence_band_eV": 2.75, "below_conduction_band_eV": 2.77}, {"charges": "0/-1", "above_valence_band_eV": 3.18, "below_conduction_band_eV": 2.33}], "formation_energy_with_fermi_level_at_valence_band_top_eV": {"+1": 1.17, "0": 3.92, "-1": 7.1}, "formation_energy_with_fermi_level_in_mid_gap_eV": 3.92, "growth_for_these_energies": {"favours_the_defect": "most", "chemical_potentials_from_elements_at_0_K_eV": {"Ge": 0.0, "B": -1.77}, "in_equilibrium_with": ["elemental Ge", "N₂ gas at 1000 K and 1 bar"]}, "unpaired_electrons": {"+1": 0, "0": 1, "-1": 0}}, "bader_charges": {"method": "Bader's partition of r²SCAN+rVV10's density in our DFT code, on VASP's structures and spins, in units of e. They are usually much smaller than formal charges.", "by_the_cell's_charge": {"+1": {"guest": 2.18, "atom_that_it_replaces": 2.31, "nearest_neighbours": [{"element": "N", "count": 4, "mean_charge": -2.11, "in_the_perfect_crystal": -2.31}]}, "0": {"guest": 1.61, "atom_that_it_replaces": 2.31, "nearest_neighbours": [{"element": "N", "count": 3, "mean_charge": -2.09, "in_the_perfect_crystal": -2.31}]}, "−1": {"guest": 1.16, "atom_that_it_replaces": 2.31, "nearest_neighbours": [{"element": "N", "count": 3, "mean_charge": -2.16, "in_the_perfect_crystal": -2.31}]}}}, "second_code": {"method": "Our DFT code repeated the stable states in r²SCAN+rVV10 as single points on VASP's structures and spins, with its own PAW files and its own energies of the elements. It then searched each for a lower electronic state, with the spin free and the atoms held. The structures, the band edges, any change in a larger supercell and any hydrogen-like estimate are taken from the first calculation, so those aren't checked.", "levels_above_valence_band": {"(+1/0)": {"VASP_eV": 2.75, "dft_eV": 2.82, "difference_as_percent_of_the_gap": 1.3}, "(0/−1)": {"VASP_eV": 3.18, "dft_eV": 3.27, "difference_as_percent_of_the_gap": 1.7}}, "formation_energy_from_the_elements_in_mid_gap": {"VASP_eV": 5.86, "dft_eV": 5.69, "difference_as_percent": -2.9}, "search_by_charge": {"+1": "It found no state more than 0.05 eV lower.", "0": "It found no state more than 0.05 eV lower.", "−1": "It found no state more than 0.05 eV lower."}}, "g0w0": {"method": "Our DFT code ran G₀W₀ from r²SCAN, without spin–orbit coupling, on the host's own cell, with a k-mesh of 6×6×2, and on the defect's closed shells, with the supercell's 96 sites and one k-point. A closed shell's quasiparticle gives the level with the atoms held, and our own code corrects that for the cell's size, taking its charge as a point. VASP's energy of the relaxation that follows is added where an electron leaves, and subtracted where one arrives. A level that takes several electrons at once is the mean of its steps. These levels weren't converged in the cell's size or checked against measurements, and a d or f level can depend strongly on the functional from which G₀W₀ starts.", "host's_gap_eV": 6.34, "levels": {"(+1/0)": {"r²SCAN+rVV10's_level_as_percent_of_HSE06's_gap": 50, "G₀W₀'s_level_above_its_valence_band_eV": 3.21, "as_percent_of_its_gap": 51, "steps": [{"from_charge": 1, "to_charge": 0, "G₀W₀'s_level_with_the_atoms_held_eV": 5.28, "r²SCAN+rVV10's_relaxation_energy_eV": 2.08, "change_in_a_larger_supercell_eV": 0.01}]}, "(0/−1)": {"r²SCAN+rVV10's_level_as_percent_of_HSE06's_gap": 58, "G₀W₀'s_level_above_its_valence_band_eV": 3.5, "as_percent_of_its_gap": 55, "steps": [{"from_charge": -1, "to_charge": 0, "G₀W₀'s_level_with_the_atoms_held_eV": 2.74, "r²SCAN+rVV10's_relaxation_energy_eV": 0.75, "change_in_a_larger_supercell_eV": 0.01}]}}}}, "HSE06": {"method": {"name": "HSE06 supercell at one k-point, with the atoms relaxed from where r²SCAN+rVV10 left them after a search in PBEsol, and corrected for its size, with r²SCAN+rVV10's changes of energy in a larger supercell of 200 atoms", "program": "Our DFT code, after the semilocal runs in VASP 6.6.1, with our own scripts for the search, the relaxations and the size correction", "known_error": "As it's run here, 19 levels of single donors were 0.10 eV from measured ones on average, or 32% of their mean depth. It gave no value for 1 more, which may be the harder ones. The tests of the method as it's run here weren't blind: the calculation, and our rules for which values count, were refined after results on those cases had been seen, though nothing was fitted to them. With an earlier build of VASP, no larger supercell and the atoms held, a blind test missed our pass mark on 20 donors, whose depths were 0.13 eV from measured ones on average (59% of the mean depth)."}, "values": {"host_band_gap_eV": 5.51, "stable_charges": [1, 0, -1], "transition_levels": [{"charges": "+1/0", "above_valence_band_eV": 2.95, "below_conduction_band_eV": 2.56}, {"charges": "0/-1", "above_valence_band_eV": 3.35, "below_conduction_band_eV": 2.17}], "capture_of_a_carrier": {"charge_before": 0, "captures": "hole", "zero_phonon_line_eV": 2.95, "relaxation_energy_eV": 1.65, "mean_phonon_energy_meV": 61, "huang_rhys_factor": 27.2, "classical_barrier_to_nonradiative_capture_eV": 0.26, "emission_peak_if_radiative_eV": 1.3, "emission_width_at_300_K_eV": 0.82}}}, "DD-RSH-CAM": {"method": {"name": "DD-RSH-CAM supercell at one k-point, with the atoms relaxed from where r²SCAN+rVV10 left them after a search in PBEsol, and corrected for its size, with r²SCAN+rVV10's changes of energy in a larger supercell of 200 atoms", "program": "Our DFT code, after the semilocal runs in VASP 6.6.1, with our own scripts for the search, the relaxations and the size correction", "known_error": "As it's run here, 20 levels of single donors were 0.15 eV from measured ones on average, or 50% of their mean depth, and mostly too deep. The tests of the method as it's run here weren't blind: the calculation, and our rules for which values count, were refined after results on those cases had been seen, though nothing was fitted to them. With an earlier build of VASP, no larger supercell and the atoms held, a blind test missed our pass mark on 17 donors, whose depths were 0.19 eV from measured ones on average (79% of the mean depth)."}, "values": {"host_band_gap_eV": 6.73, "stable_charges": [1, 0, -1], "transition_levels": [{"charges": "+1/0", "above_valence_band_eV": 3.7, "below_conduction_band_eV": 3.03}, {"charges": "0/-1", "above_valence_band_eV": 4.15, "below_conduction_band_eV": 2.58}], "capture_of_a_carrier": {"charge_before": 0, "captures": "hole", "zero_phonon_line_eV": 3.7, "relaxation_energy_eV": 1.74, "mean_phonon_energy_meV": 62, "huang_rhys_factor": 27.8, "classical_barrier_to_nonradiative_capture_eV": 0.56, "emission_peak_if_radiative_eV": 1.96, "emission_width_at_300_K_eV": 0.85}}}}, "formation_energy_from_the_elements_in_mid_gap": {"about": "The guest comes from its element at 0 K, and any atom that it replaces returns to its own, so no compound limits their chemical potentials. The Fermi level is in the middle of HSE06's gap, and each method has its own lowest charge there. The elements have r²SCAN's structures and magnetic orders in each method, but for weak moments and moves worth under 0.05 eV, and any change that r²SCAN found in a larger supercell is added in each. Unless it's noted otherwise, the r²SCAN and rev-vdW-DF2 values are VASP's, shifted by our DFT code's difference from it on single points in r²SCAN. The HSE06 value comes from the same code and supercells as its levels, with no dispersion forces. The rev-vdW-DF2 value comes from single points in VASP on r²SCAN's structures and spins, at each charge within 0.5 eV of the lowest in r²SCAN. HSE06's and rev-vdW-DF2's formation energies haven't been checked against measurements. The charge in mid-gap is 0 in r²SCAN+rVV10, +1 in HSE06, 0 in rev-vdW-DF2.", "r²SCAN+rVV10": {"program": "VASP, shifted towards our DFT code", "charge": 0, "energy_eV": 5.69}, "HSE06": {"program": "our DFT code", "charge": 1, "energy_eV": 5.67, "by_charge_with_fermi_level_at_valence_band_top_eV": {"+1": 2.91, "0": 5.87, "−1": 9.21}}, "rev-vdW-DF2": {"program": "VASP, shifted towards our DFT code", "charge": 0, "energy_eV": 5.76}, "agreement": {"on_the_sign": "they agree", "spread_eV": 0.09, "spread_as_percent_of_the_mean_size": 2}}, "explaining_quantities": {"about": "These are for the first supercell, and the charges that came out stable, except those whose energy is only an estimate. Each functional relaxes from the last one's structure, and stops once it's predicted to gain under 8 meV more (16 in r²SCAN, after its first step), so distances may be a few hundredths of an Å off its own minimum, or still the last one's. One k-point can split bonds that should be equal, by as much as 6% for a soft centre in a narrow gap, and so a splitting of that size doesn't show a real distortion. A guest's move off its site may be false too. Orbitals are Kohn–Sham ones at the supercell's one k-point, which misses the band edges, and count from that functional's own valence-band top with no correction for the cell's charge, so they aren't transition levels. The nearest atoms needn't all be bonded.", "host_band_edges_on_r²SCAN+rVV10's_structure_with_the_mean_potentials_aligned": {"r²SCAN+rVV10": {"valence_band_top_eV": 0.0, "conduction_band_bottom_eV": 4.76}, "HSE06": {"valence_band_top_eV": -0.55, "conduction_band_bottom_eV": 4.96}}, "host_static_permittivity_in_r²SCAN_principal_values": [3.2, 6.3, 6.3], "r²SCAN+rVV10": {"moments_and_shares": "within VASP's atomic spheres", "nearest_atoms_of_the_replaced_atom_Å": {"N": [1.44, 1.44, 1.44]}, "by_charge": {"+1": {"nearest_atoms_Å": {"N": [1.74, 1.74, 1.75, 2.07]}, "guest_off_its_site_Å": 0.93, "largest_move_of_a_host_atom_Å": 0.39, "the_cell's_moment_μB": 0, "highest_filled_orbital": {"eV": -0.11, "percent_on_the_guest": 0}, "lowest_empty_orbital": {"eV": 4.37, "percent_on_the_guest": 35}}, "0": {"nearest_atoms_Å": {"N": [1.8, 1.8, 1.8]}, "guest_off_its_site_Å": 0.76, "largest_move_of_a_host_atom_Å": 0.37, "the_cell's_moment_μB": 1, "moment_on_the_guest_μB": 0.34, "highest_filled_orbital": {"eV": 1.43, "percent_on_the_guest": 41}, "lowest_empty_orbital": {"eV": 2.79, "percent_on_the_guest": 49}}, "-1": {"nearest_atoms_Å": {"N": [1.89, 1.89, 1.89]}, "guest_off_its_site_Å": 0.79, "largest_move_of_a_host_atom_Å": 0.56, "the_cell's_moment_μB": 0, "highest_filled_orbital": {"eV": 2.0, "percent_on_the_guest": 46}, "lowest_empty_orbital": {"eV": 5.07, "percent_on_the_guest": 4}}}}, "HSE06": {"moments_and_shares": "Hirshfeld's and Voronoi's, in our DFT code", "nearest_atoms_of_the_replaced_atom_Å": {"N": [1.44, 1.44, 1.44]}, "by_charge": {"+1": {"nearest_atoms_Å": {"N": [1.73, 1.74, 1.74, 2.06]}, "guest_off_its_site_Å": 0.88, "largest_move_of_a_host_atom_Å": 0.38, "the_cell's_moment_μB": 0, "highest_filled_orbital": {"eV": -0.12, "percent_on_the_guest": 0}, "lowest_empty_orbital": {"eV": 5.3, "percent_on_the_guest": 17}}, "0": {"nearest_atoms_Å": {"N": [1.78, 1.78, 1.78]}, "guest_off_its_site_Å": 0.71, "largest_move_of_a_host_atom_Å": 0.32, "the_cell's_moment_μB": 1, "moment_on_the_guest_μB": 0.46, "highest_filled_orbital": {"eV": 1.76, "percent_on_the_guest": 38}, "lowest_empty_orbital": {"eV": 3.88, "percent_on_the_guest": 44}}, "-1": {"nearest_atoms_Å": {"N": [1.87, 1.87, 1.88]}, "guest_off_its_site_Å": 0.77, "largest_move_of_a_host_atom_Å": 0.51, "the_cell's_moment_μB": 0, "highest_filled_orbital": {"eV": 2.33, "percent_on_the_guest": 42}, "lowest_empty_orbital": {"eV": 5.83, "percent_on_the_guest": 3}}}}, "DD-RSH-CAM": {"moments_and_shares": "Hirshfeld's and Voronoi's, in our DFT code", "nearest_atoms_of_the_replaced_atom_Å": {"N": [1.44, 1.44, 1.44]}, "by_charge": {"+1": {"nearest_atoms_Å": {"N": [1.74, 1.73, 1.74, 2.05]}, "guest_off_its_site_Å": 0.86, "largest_move_of_a_host_atom_Å": 0.35, "the_cell's_moment_μB": 0, "highest_filled_orbital": {"eV": -0.13, "percent_on_the_guest": 0}, "lowest_empty_orbital": {"eV": 6.5, "percent_on_the_guest": 16}}, "0": {"nearest_atoms_Å": {"N": [1.77, 1.77, 1.77]}, "guest_off_its_site_Å": 0.67, "largest_move_of_a_host_atom_Å": 0.29, "the_cell's_moment_μB": 1, "moment_on_the_guest_μB": 0.47, "highest_filled_orbital": {"eV": 1.93, "percent_on_the_guest": 40}, "lowest_empty_orbital": {"eV": 5.17, "percent_on_the_guest": 44}}, "-1": {"nearest_atoms_Å": {"N": [1.86, 1.86, 1.87]}, "guest_off_its_site_Å": 0.75, "largest_move_of_a_host_atom_Å": 0.48, "the_cell's_moment_μB": 0, "highest_filled_orbital": {"eV": 2.62, "percent_on_the_guest": 43}, "lowest_empty_orbital": {"eV": 7.05, "percent_on_the_guest": 4}}}}}, "structure": {"host": {"relaxed_in": "r²SCAN+rVV10", "relaxed_by": "our DFT code", "cell": {"a": 2.501, "c": 6.529}, "sites": [["B", "2c", "1/3", "2/3", 0.25], ["N", "2d", "1/3", "2/3", 0.75]], "starting_structure": "a measured one from the Crystallography Open Database"}, "defect_in_r²SCAN+rVV10": {"supercell_vectors_Å": [[3.751, -6.497, 6.529], [-7.502, 0.0, 6.529], [-5.001, -8.662, 0.0]], "the_16_nearest_atoms_from_the_guest_by_charge_Å": {"+1": [["N", 0.0, 1.64, 0.6], ["N", -1.42, -0.82, 0.59], ["N", 1.42, -0.82, 0.59], ["N", 0.0, 0.0, -2.07], ["B", 1.27, 2.22, 0.85], ["B", -1.29, -2.21, 0.85], ["B", 1.3, -2.23, 0.83], ["B", 2.57, -0.01, 0.83], ["B", -1.28, 2.23, 0.83], ["B", -2.58, -0.01, 0.83], ["B", 1.29, -0.75, -2.33], ["B", -1.29, -0.74, -2.33], ["B", 0.0, 1.49, -2.34], ["N", -2.51, 1.44, 0.82], ["N", 2.5, 1.44, 0.85], ["N", 0.0, -2.89, 0.84]], "0": [["N", -1.42, -0.81, 0.75], ["N", -0.04, 1.59, 0.84], ["N", 1.36, -0.81, 0.87], ["B", 1.23, 2.21, 0.89], ["B", 2.53, -0.02, 0.88], ["B", 1.26, -2.22, 0.85], ["B", -1.32, -2.21, 0.83], ["B", -1.31, 2.22, 0.84], ["B", -2.6, -0.02, 0.8], ["N", -0.03, -0.01, -2.87], ["N", 2.47, 1.43, 0.84], ["N", -0.03, -2.9, 0.79], ["N", -2.54, 1.44, 0.77], ["B", 1.22, -0.73, -2.72], ["B", -0.03, 1.44, -2.73], ["B", -1.29, -0.73, -2.73]], "-1": [["N", -1.38, -0.79, 1.02], ["N", -0.03, 1.56, 1.07], ["N", 1.34, -0.8, 1.07], ["B", 1.22, 2.19, 1.0], ["B", 2.52, -0.03, 0.99], ["B", 1.27, -2.19, 0.97], ["B", -1.3, -2.18, 0.97], ["B", -1.27, 2.2, 0.98], ["B", -2.56, -0.03, 0.94], ["N", 2.48, 1.43, 0.92], ["N", -0.02, -2.89, 0.89], ["N", -2.53, 1.44, 0.87], ["N", -0.02, -0.01, -3.04], ["B", 1.21, -0.72, -2.77], ["B", -0.02, 1.42, -2.77], ["B", -1.26, -0.72, -2.79]]}}}, "notes": {"on all the methods": ["Charges from +1 to −1 were calculated, in a supercell of 96 atoms whose images lie 9.9 Å apart. There, at one mean-value k-point, away from Γ, VASP relaxed 33 defect structures with PBEsol, and then, with r²SCAN+rVV10, the best at each charge that the defect held. A relaxation stops, often at its first step in the second functional, once it is predicted to gain under 4 meV more in the first or 8 meV in the second (16 after its first step), and that gain is counted. One that runs out of steps may have up to 50 meV left. The size correction (after Kumagai and Oba) uses a static permittivity of 3.2 to 6.3 by axis. Of the structures in PBEsol, 20 began from random distortions, at charges of +1, 0 and −1. Where PBEsol left other forms near the best there, the lowest few were relaxed in r²SCAN+rVV10 too. Last, four in PBEsol began from the best structure of a nearby charge. That stage found no clearly lower state that is counted.", "Each layer's mean position in its plane was held, since in a supercell one defect can make whole layers slide, as it couldn't in a large crystal.", "Only the nearest neighbours are listed, so longer bonds may be left out.", "Every value leaves out spin–orbit coupling, which in r²SCAN+rVV10 hardly changes the host's gap.", "The host was relaxed with its symmetry kept. On a coarser k-mesh that both codes took, VASP's gap with the supercell's PAW files differs from our DFT code's in HSE06 by −0.008 eV (−0.1%), and in DD-RSH-CAM by −0.008 eV (−0.1%).", "DD-RSH-CAM's share of exact exchange comes from the electronic permittivity in r²SCAN, and wasn't made self-consistent. Fitted to the screening in the random-phase approximation on r²SCAN's bands, its inverse range is 1.42 Å⁻¹.", "The search can still miss a lower structure. In 91 settled defects of a random sample, twelve further random starting structures at each charge that they held lowered the least energy at some Fermi level by over 0.1 eV in 11, in r²SCAN's first supercell. The median of those falls was 0.4 eV (17% of the gap), and the largest 1.9 eV. Counting unstable charges too, 27 of 424 states fell by over 0.1 eV. This record's values include no such further random structures.", "To scale any error here, 0.1 eV is 1.8% of this crystal's gap in HSE06. The tests and other runs of ours that the methods' notes cite mostly used earlier builds of the programs."], "on r²SCAN+rVV10": ["Aligned by the mean electrostatic potential, HSE06's valence-band top lies 0.55 eV below r²SCAN+rVV10's, and its conduction-band bottom 0.21 eV above r²SCAN+rVV10's, whose gap is 4.76 eV with the supercell's settings. Unless it is said below, a deep level stays put while those edges move, so its depth changes by that edge's shift.", "With r²SCAN+rVV10, VASP also relaxed the states that are stable or nearly so in a larger supercell, of 200 atoms whose images lie 12.5 Å apart, and corrected them likewise. That changed their energies by −0.04 eV at +1, −0.02 eV at 0 and −0.02 eV at −1. The results include those changes, while the structures and the relaxation that follows a capture are the first cell's. Any other charge takes the change of the nearest one that was repeated. Counting from the valence-band top, the first cell alone gave (+1/0) at 2.73 eV; (0/−1) at 3.18 eV.", "At a charge of +1, it has 4 N at 1.74 to 2.07 Å, where B had 3 N at 1.44 Å, and lies 0.9 Å off the site. At a charge of 0, with one unpaired electron and 49% of the atoms' spin on one Ge, it has 3 N at 1.80 Å, where B had 3 N at 1.44 Å, and lies 0.8 Å off the site. At a charge of −1, it has 3 N at 1.89 Å, where B had 3 N at 1.44 Å, and lies 0.8 Å off the site.", "Of that relaxation, 0.11 eV is the correction for the cell's size, mostly for the ions' polarisation beyond it. The motion and its forces are only those within the cell. By the forces that set off that motion, the phonons' mean energy is 39 meV, and so the Huang–Rhys factor is 53. That makes the band 0.67 eV wide at half its height in the cold, and 0.84 eV at 300 K. The two states' parabolas cross 0.06 eV up, which is the classical barrier to capture without light. Any error in HSE06's gap passes into these energies. Stiff modes rule the phonons' mean energy, so the Huang–Rhys factor is a lower bound. By these energies so much of what the capture frees goes to phonons that it would hardly give light, so its peak and width are only for information. In our tests of an earlier version of this method in GaN, emission peaks were 0.15 to 0.9 eV too low, or 4 to 26% of its gap.", "N₂ is taken as no richer than at 1000 K and 1 bar, and all else is at 0 K.", "The supercell's shape and volume were held, and the strain around this Ge reaches its images, so the formation energies may be too high or too low.", "HSE06 often makes so wide a gap too narrow, by a few tenths of an eV or, in the widest, by over 2 eV, so levels may lie further from one edge or both than is given, and one just inside the true gap may be missed. The edges' error also passes into the formation energies of charged states, and of those with a shallow or localised carrier.", "The chemical potentials rest on energies at 0 K in r²SCAN+rVV10, by our DFT code, of the elements, the host and any competing phases, each relaxed within its symmetry and searched for lower magnetic states in small cells. Those phases were picked from lists of known and predicted crystals by earlier calculations and learned potentials' estimates, so one may have been missed. Unmeasured cells that seem to be only the host with a little of the guest weren't counted."], "on HSE06": ["Our DFT code then relaxed the perfect cell and three of the defect's structures in HSE06, on the same lattice but without dispersion forces. The perfect cell's atoms hardly moved. The valence-band top is the perfect cell's highest level, moved by HSE06's step from its k-point to the true top, and the gap of 5.5 eV is HSE06's by our DFT code.", "At each structure's end our DFT code searched for a lower electronic state, with the net spin free. The atoms were held in that search, so it can miss a state that is lower only once they have moved. For the states that count it found none more than 0.03 eV lower.", "With r²SCAN+rVV10, VASP also relaxed the states that are stable or nearly so in a larger supercell, of 200 atoms whose images lie 12.5 Å apart, and corrected them likewise. That changed their energies by −0.04 eV at +1, −0.02 eV at 0 and −0.02 eV at −1. HSE06 wasn't run in that cell, and its energies at those charges are given the same changes. Any other charge takes the change of the nearest one that was repeated.", "As the Fermi level rises through the gap, the defect's charge goes from +1 to 0, then −1. (+1/0) lies 2.95 eV above the valence-band top and 2.56 eV below the conduction-band bottom. (0/−1) lies 3.35 eV above the valence-band top and 2.17 eV below the conduction-band bottom.", "Counting from the valence-band top, the study from r²SCAN+rVV10's energies, in the same gap, has (+1/0) at 2.75 eV; (0/−1) at 3.18 eV.", "At a charge of +1, it has 4 N at 1.73 to 2.06 Å, where B had 3 N at 1.44 Å, and lies 0.9 Å off the site. At a charge of 0, with one unpaired electron and 46% of the atoms' spin on one Ge, it has 3 N at 1.78 Å, where B had 3 N at 1.44 Å, and lies 0.7 Å off the site. At a charge of −1, it has 3 N at 1.87 Å, where B had 3 N at 1.44 Å, and lies 0.8 Å off the site.", "The defect's own relaxation in HSE06 gained 0.03 eV at +1, 0.03 eV at 0 and 0.03 eV at −1.", "At a charge of 0 the defect can capture a hole from the valence-band top, which frees 2.95 eV. The atoms then move, by 4.7 amu^½ Å in mass-weighted distance, and give 1.65 eV to phonons, so the emission peaks at 1.30 eV. Of that relaxation, 0.14 eV is the correction for the cell's size, mostly for the ions' polarisation beyond it. The motion and its forces are only those within the cell. By the forces that set off that motion, the phonons' mean energy is 61 meV, and so the Huang–Rhys factor is 27. That makes the band 0.75 eV wide at half its height in the cold, and 0.82 eV at 300 K. The two states' parabolas cross 0.26 eV up, which is the classical barrier to capture without light. Any error in HSE06's gap passes into these energies. Stiff modes rule the phonons' mean energy, so the Huang–Rhys factor is a lower bound. This hybrid's light, as it's calculated here, wasn't checked against measurement.", "HSE06 often makes so wide a gap too narrow, by a few tenths of an eV or, in the widest, by over 2 eV, so levels may lie further from one edge or both than is given, and one just inside the true gap may be missed."], "on DD-RSH-CAM": ["Our DFT code then relaxed the perfect cell and three of the defect's structures in DD-RSH-CAM, on the same lattice but without dispersion forces. The perfect cell's atoms hardly moved. The valence-band top is the perfect cell's highest level, moved by DD-RSH-CAM's step from its k-point to the true top, and the gap of 6.7 eV is DD-RSH-CAM's by our DFT code. DD-RSH-CAM's share of exact exchange falls from 100% at short range to 26% at long range, which is the inverse of the crystal's electronic permittivity, and is half way between at 0.3 Å.", "At each structure's end our DFT code searched for a lower electronic state, with the net spin free. The atoms were held in that search, so it can miss a state that is lower only once they have moved. For the states that count it found none more than 0.03 eV lower.", "With r²SCAN+rVV10, VASP also relaxed the states that are stable or nearly so in a larger supercell, of 200 atoms whose images lie 12.5 Å apart, and corrected them likewise. That changed their energies by −0.04 eV at +1, −0.02 eV at 0 and −0.02 eV at −1. DD-RSH-CAM wasn't run in that cell, and its energies at those charges are given the same changes. Any other charge takes the change of the nearest one that was repeated.", "As the Fermi level rises through the gap, the defect's charge goes from +1 to 0, then −1. (+1/0) lies 3.70 eV above the valence-band top and 3.03 eV below the conduction-band bottom. (0/−1) lies 4.15 eV above the valence-band top and 2.58 eV below the conduction-band bottom.", "Counting from the valence-band top, the study from r²SCAN+rVV10's energies, in HSE06's gap of 5.5 eV, has (+1/0) at 2.75 eV; (0/−1) at 3.18 eV.", "At a charge of +1, it has 4 N at 1.73 to 2.05 Å, where B had 3 N at 1.44 Å, and lies 0.9 Å off the site. At a charge of 0, with one unpaired electron and 47% of the atoms' spin on one Ge, it has 3 N at 1.77 Å, where B had 3 N at 1.44 Å, and lies 0.7 Å off the site. At a charge of −1, it has 3 N at 1.87 Å, where B had 3 N at 1.44 Å, and lies 0.7 Å off the site.", "The defect's own relaxation in DD-RSH-CAM gained 0.06 eV at +1, 0.07 eV at 0 and 0.06 eV at −1.", "At a charge of 0 the defect can capture a hole from the valence-band top, which frees 3.70 eV. The atoms then move, by 4.6 amu^½ Å in mass-weighted distance, and give 1.74 eV to phonons, so the emission peaks at 1.96 eV. Of that relaxation, 0.15 eV is the correction for the cell's size, mostly for the ions' polarisation beyond it. The motion and its forces are only those within the cell. By the forces that set off that motion, the phonons' mean energy is 62 meV, and so the Huang–Rhys factor is 28. That makes the band 0.78 eV wide at half its height in the cold, and 0.85 eV at 300 K. The two states' parabolas cross 0.56 eV up, which is the classical barrier to capture without light. Any error in DD-RSH-CAM's gap passes into these energies. Stiff modes rule the phonons' mean energy, so the Huang–Rhys factor is a lower bound. This hybrid's light, as it's calculated here, wasn't checked against measurement."]}, "run_times": ["HSE06 single point, with a search for lower states, in our DFT code (96 atoms): 127 s on 8 vCPUs (AMD EPYC).", "HSE06 relaxation, with a search for lower states, in our DFT code, 4 runs (96 atoms): 59 to 406 s each on 8 vCPUs (AMD EPYC, Intel Xeon).", "HSE06 band edges of the host in our DFT code (4 atoms): 4 s on 16 vCPUs (AMD EPYC).", "DD-RSH-CAM single point, with a search for lower states, in our DFT code (96 atoms): 214 s on 8 vCPUs (AMD EPYC).", "DD-RSH-CAM relaxation, with a search for lower states, in our DFT code, 4 runs (96 atoms): 92 to 1,278 s each on 8 vCPUs (AMD EPYC, Intel Xeon).", "DD-RSH-CAM band edges of the host in our DFT code (4 atoms): 5 s on 16 vCPUs (AMD EPYC).", "HSE06 single point, with a search for lower states, in our DFT code (96 atoms): 14 s on one H200.", "DD-RSH-CAM single point, with a search for lower states, in our DFT code (96 atoms): 10 s on one H200.", "HSE06 single point of a reference in our DFT code, 2 runs (2 to 12 atoms): 19 to 21 s each on 8 vCPUs (AMD EPYC).", "r²SCAN+rVV10 single point, with a search for lower states, in our DFT code, 4 runs (96 atoms): 36 to 62 s each on 8 vCPUs (AMD EPYC, Intel Xeon).", "r²SCAN+rVV10 single point of a reference in our DFT code, 2 runs (2 to 12 atoms): 6 to 7 s each on 8 vCPUs (AMD EPYC, Intel Xeon).", "G₀W₀ of the host in our DFT code (4 atoms): 4 s on 32 vCPUs (AMD EPYC).", "G₀W₀ of a doped supercell in our DFT code, 2 runs (96 atoms): 42 to 194 s each on 16 vCPUs (AMD EPYC, Intel Xeon)."]}